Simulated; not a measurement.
{"formula": "C5H8N4O3", "space_group": "P2_1", "property": "orbital make-up of the electronic states", "method": {"name": "r²SCAN+rVV10, with Löwdin's projections of the states", "program": "our DFT code", "known_error": "In our tests on 61 crystals, our DFT code and VASP agreed within 0.05 eV on a centre and 1 point on a share nine times in ten, but another choice of orbitals often changes a share by 10 to 60% of itself, and typically moves a centre by 0.1 eV, or by 0.3 for an early metal's d and 0.7 for a metal's p."}, "notes": ["Our DFT code projects the states on free atoms' orbitals, made orthogonal by Löwdin's method, and our own script averages over energy, so counts and shares are approximate.", "A shell's centre is the mean energy of the middle 80% of its filled states, over all its element's atoms, and its marks are the means around their 10% and 90% points. Its count includes its share of the bonds, so a formally empty shell has one too.", "What a shell has below the lowest energy that is counted, as in the 2s bands of N, O and F, is left out, so its count can be short.", "Energies are from the valence-band top, and states are counted down to −12 eV. A shell may have gaps between its marks, so its centre is a mean and needn't be a level. Weight in a distant band can pull a mark far out, and the centre too.", "The shares of the highest filled and the lowest empty state are means over any states that are degenerate with them. Those within 0.3 eV can differ, since a flatter band nearby can outweigh that state.", "The rest of the states lies in shells that aren't named, such as most elements' outer s, or in no orbital, as between the atoms.", "The remaining notes are on the crystal's structure and ground state.", "In a crystal of molecules, the gap in r²SCAN+rVV10 was typically 35 to 45% narrower than by G₀W₀ in our tests."], "caution": "The crystal's structure or ground state is in some doubt; see the notes after the results.", "values": {"filled_shells": {"C 2p": {"electrons_per_atom": 2.4, "centre_eV": -5.45, "lower_mark_eV": -8.9, "upper_mark_eV": -1.4}, "H 1s": {"electrons_per_atom": 0.5, "centre_eV": -7.23, "lower_mark_eV": -9.8, "upper_mark_eV": -4.6}, "O 2p": {"electrons_per_atom": 4.5, "centre_eV": -4.18, "lower_mark_eV": -9.3, "upper_mark_eV": -1.7}, "N 2p": {"electrons_per_atom": 3.2, "centre_eV": -6.49, "lower_mark_eV": -9.6, "upper_mark_eV": -1.7}}, "shares_within_0.3_eV_of_the_valence_band_top_percent": {"C 2p": 62, "N 2p": 36, "O 2p": 1, "the rest": 2}, "shares_within_0.3_eV_of_the_conduction_band_bottom_percent": {"O 2p": 41, "N 2p": 33, "C 2p": 17, "H 1s": 1, "the rest": 8}, "shares_of_the_highest_filled_state_percent": {"C 2p": 62, "N 2p": 36, "the rest": 2}, "shares_of_the_lowest_empty_state_percent": {"O 2p": 31, "N 2p": 31, "C 2p": 27, "H 1s": 1, "the rest": 10}}, "structure": {"cell": {"a": 3.525, "b": 9.967, "c": 10.132, "beta": 93.22}, "sites": [["C", "2a", -0.0106, 0, 0.3448], ["C", "2a", 0.0779, 0.1364, 0.3458], ["C", "2a", 0.1571, 0.6556, 0.8808], ["C", "2a", 0.1792, 0.4449, 0.7692], ["C", "2a", 0.2553, 0.5205, 0.8829], ["H", "2a", 0.0538, 0.9412, 0.4327], ["H", "2a", 0.0801, 0.8294, 0.9802], ["H", "2a", 0.0646, 0.3103, 0.2322], ["H", "2a", 0.2657, 0.7007, 0.0755], ["H", "2a", 0.2502, 0.3391, 0.7695], ["H", "2a", 0.3355, 0.1487, 0.5291], ["H", "2a", 0.3876, 0.4786, 0.9723], ["H", "2a", 0.3291, 0.2974, 0.4379], ["O", "2a", 0.1236, 0.4768, 0.1868], ["O", "2a", 0.3759, 0.6616, 0.2624], ["O", "2a", 0.4606, 0.4776, 0.3737], ["N", "2a", -0.0004, 0.2089, 0.2334], ["N", "2a", 0.2194, 0.7407, 0.9835], ["N", "2a", 0.2308, 0.2028, 0.4506], ["N", "2a", 0.3204, 0.539, 0.2745]], "relaxed_in": "r²SCAN+rVV10", "starting_structure": "a measured one from the Crystallography Open Database"}, "ground_state": {"method": "r²SCAN+rVV10", "program": "our DFT code", "energy_above_hull_meV_per_atom": 312, "magnetic_order": "none"}, "notes_on_the_results": {"notes": ["The remaining notes are on the crystal's structure and ground state.", "The crystal's relaxation moved far from the starting structure.", "Its volume ends 8% smaller than in the measured structure from which it began. The calculation leaves out thermal and zero-point expansion."]}, "run_times": {"this_property": ["Our DFT code, r²SCAN+rVV10 single point with density of states (40 atoms, 63 k-points, 576-point k-mesh for the density of states): 1.8 min on 16 vCPUs (AMD EPYC)."]}}